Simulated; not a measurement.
{"formula": "Ba3Pd4Ag2", "space_group": "C2/m", "property": "relaxed structure and formation energy", "method": {"name": "r²SCAN", "program": "dft", "known_error": "On alloys and other crystals with few anions or none in our tests, it missed measured formation enthalpies by 0.05 eV per atom and volumes by 1.5% on average. Its competing phases and elements may have used any of our builds. Put on one zero, their energies agreed within 0.13 meV per atom in nine of ten, but about one magnetic run in fifty ended in another state."}, "notes": ["A learned potential took the relaxation's first steps, and DFT finished it. No distortion of lower symmetry was looked for, except any that an order of spins or orbitals brings, so the crystal may be unstable against one.", "The hull is built from a list of measured and predicted phases of these elements, in the same method. Most of those were relaxed by a learned potential and then loosely by DFT, which in a few left the potential's cell as it was.", "In our tests the cohesive energies of 22 transition metals missed by 0.4 eV per atom on average, and a compound carries its elements' errors in proportion.", "The states at the Fermi level are averaged over about 0.1 eV.", "A label such as Ba1 counts that element's sites, in the structure's order.", "The formation energy is relative to bcc Ba, fcc Pd (ferromagnetic in r²SCAN, unlike the real metal; the moments lower that metal by about 10 meV per Pd atom) and fcc Ag.", "Our list of phases has no other structure of this formula, so none was compared."], "values": {"formation_energy_eV_per_atom": -0.435, "energy_above_hull_meV_per_atom": 94, "cohesive_energy_eV_per_atom": 3.57, "band_gap_eV": 0.0, "states_at_fermi_level_per_eV_per_atom": 0.38, "unenhanced_sommerfeld_coefficient_mJ_per_K2_per_mol_of_atoms": 0.9, "density_g_per_cm3": 7.19, "volume_Å3_per_atom": 27.04, "magnetic_order": "none", "dimensions_of_bonding": 3, "is_polar": false, "nearest_neighbours_Å": {"Pd–Pd": 2.63, "Pd–Ag": 2.68, "Ba–Pd": 3.36}, "neighbours": {"Ba1": "8 Pd (2 at 3.44, 4 at 3.46 and 2 at 3.49 Å) and 4 Ag at 3.48 Å", "Ba2": "8 Pd at 3.36 to 3.53 Å and 4 Ag (1 at 3.44, 2 at 3.46 and 1 at 3.49 Å)", "Pd1": "1 Pd at 2.65 Å, 2 Ag at 2.68 Å and 6 Ba at 3.43 to 3.53 Å", "Pd2": "2 Pd at 2.63 Å, 1 Ag at 2.68 Å and 6 Ba at 3.36 to 3.46 Å", "Ag": "3 Pd at 2.68 Å and 6 Ba at 3.44 to 3.49 Å"}, "lowest_mixture_of_other_formulas": [{"formula": "BaPd2", "space_group": "Fd-3m", "share_of_atoms": 0.667, "formation_energy_eV_per_atom": -0.648, "structure_is_from": "the Materials Project"}, {"formula": "BaAg2", "space_group": "P6/mmm", "share_of_atoms": 0.333, "formation_energy_eV_per_atom": -0.291, "structure_is_from": "the Materials Project"}], "energy_above_that_mixture_meV_per_atom": 94}, "structure": {"cell": {"a": 11.911, "b": 4.615, "c": 9.118, "beta": 103.77}, "sites": [["Ba", "2a", 0, 0, 0], ["Ba", "4i", 0.339, 0, 0.3272], ["Pd", "4i", 0.0591, 0, 0.3939], ["Pd", "4i", 0.2772, 0, 0.9484], ["Ag", "4i", 0.3827, 0, 0.7192]], "relaxed_in": "r²SCAN", "before_relaxation": {"source": "a calculated one from the Alexandria database", "space_group": "C2/m", "cell": {"a": 12.037, "b": 4.667, "c": 9.239, "beta": 104.11}, "sites": [["Ba", "2a", 0, 0, 0], ["Ba", "4i", 0.339, 0, 0.3273], ["Pd", "4i", 0.0589, 0, 0.3943], ["Pd", "4i", 0.2769, 0, 0.9485], ["Ag", "4i", 0.3823, 0, 0.7194]]}}, "notes_on_the_results": {"notes": ["The BaAg₂ in the mixture lies 7 meV per atom below a measured form, which is in space group Imma (COD 2009180).", "No lower state came from starting with parallel spins."]}, "run_times": {"relaxation_and_ground_state": ["The learned potential PET-MAD, first guess at the structure, which DFT may not use (9 atoms): 7 s on 4 vCPUs (AMD EPYC).", "r²SCAN single point, 2 runs (9 atoms): 27 s (50 k-points, spin-polarised) and 40 s (162 k-points, light settings) on 4 vCPUs (Intel Xeon).", "r²SCAN single point, 3 runs (9 atoms): from 10 s (162 k-points, spin-polarised, light settings) to 14 s (432 k-points) on 16 vCPUs (Intel Xeon), summing to 37 s.", "r²SCAN relaxation (9 atoms, 192 k-points, 5 steps): 18 s on 16 vCPUs (Intel Xeon).", "r²SCAN single point with band energies (9 atoms, 200 k-points, bands at 282 k-points): 26 s on 16 vCPUs (Intel Xeon).", "Together these used 27 vCPU-minutes."]}}